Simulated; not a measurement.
{"formula": "C10H18O4Sn2", "space_group": "P-1", "property": "band gap", "method": {"name": "HSE06, without phonons or spin–orbit coupling, but for the values that name the coupling", "program": "dft", "known_error": "In our tests on crystals other than halides to which it gave 4 to 6 eV, HSE06 missed 14 measured band gaps by 0.4 eV on average, nearly always too narrow, and 28 edges of absorption by as much, either way."}, "notes": ["The change that spin–orbit coupling makes to the gap is from HSE06 made self-consistent with it."], "caution": "The crystal's structure or ground state is in some doubt; see the notes after the results.", "values": {"band_gap_eV": 4.46, "gap_type": "direct", "valence_top_at": "Γ", "conduction_bottom_at": "Γ", "least_direct_gap_eV": 4.46, "band_gap_with_spin_orbit_eV": 4.46, "least_direct_gap_with_spin_orbit_eV": 4.46}, "structure": {"cell": {"a": 6.52, "b": 10.048, "c": 10.996, "alpha": 105.17, "beta": 102.02, "gamma": 90.57}, "sites": [["Sn", "2i", 0.0693, 0.2432, 0.2646], ["Sn", "2i", 0.4358, 0.2569, 0.7883], ["H", "2i", 0.0771, -0.0286, 0.156], ["H", "2i", 0.0533, 0.3545, 0.7195], ["H", "2i", 0.1746, 0.0647, 0.0603], ["H", "2i", 0.1841, 0.4968, 0.4266], ["H", "2i", 0.2054, 0.8192, 0.2887], ["H", "2i", 0.2351, 0.4094, 0.6396], ["H", "2i", 0.2523, 0.7526, 0.6163], ["H", "2i", 0.244, 0.4939, 0.8046], ["H", "2i", 0.3273, 0.471, 0.3017], ["H", "2i", 0.339, 0.0476, 0.2058], ["H", "2i", 0.3344, 0.8536, 0.7787], ["H", "2i", 0.3275, 0.6703, 0.7421], ["H", "2i", 0.3881, 0.2756, 0.0309], ["H", "2i", 0.3784, 0.7642, 0.4121], ["H", "2i", 0.4024, 0.3922, 0.4307], ["H", "2i", 0.3632, 0.7866, 0.9887], ["H", "2i", 0.4052, 0.0999, 0.9466], ["H", "2i", 0.418, 0.9326, 0.393], ["C", "2i", 0.0106, 0.5858, 0.9649], ["C", "2i", 0.0737, 0.0779, 0.4753], ["C", "2i", 0.0899, 0.033, 0.593], ["C", "2i", 0.1504, 0.5262, 0.0571], ["C", "2i", 0.1787, 0.0592, 0.1582], ["C", "2i", 0.2138, 0.3953, 0.7313], ["C", "2i", 0.2707, 0.4234, 0.3678], ["C", "2i", 0.2507, 0.7577, 0.7165], ["C", "2i", 0.3673, 0.8251, 0.3424], ["C", "2i", 0.4703, 0.2056, 0.9666], ["O", "2i", 0.0262, 0.6898, 0.924], ["O", "2i", 0.1662, 0.1728, 0.4488], ["O", "2i", 0.196, 0.0721, 0.7065], ["O", "2i", 0.3323, 0.5529, 0.1261]], "relaxed_in": "r²SCAN+rVV10", "starting_structure": "a calculated one from the Materials Cloud three-dimensional crystals database, as copied in the data set Massive Atomic Diversity"}, "ground_state": {"method": "r²SCAN+rVV10", "program": "dft", "energy_above_hull_meV_per_atom": 236, "band_gap_eV": 3.31, "band_gap_with_spin_orbit_eV": 3.31, "magnetic_order": "none"}, "notes_on_the_results": {"notes": ["The remaining notes are on the crystal's structure and ground state.", "The crystal's relaxation moved far from the starting structure."]}, "run_times": {"this_property": ["HSE06 single point with band energies (68 atoms, 12 k-points, bands at 7 k-points): 46 s on 32 vCPUs (AMD EPYC).", "HSE06 single point (68 atoms, 6 k-points): 20 s on 16 vCPUs (AMD EPYC).", "HSE06+SOC single point (68 atoms, 6 k-points): 69 s on 32 vCPUs (AMD EPYC).", "Together these used 67 vCPU-minutes."]}}